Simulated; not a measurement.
{"property": "migration barrier of a dopant or an impurity", "host": "SnO", "host_structure": "tetragonal", "guest": "V", "defect": "interstitial V", "charge": 3, "unpaired_electrons": 0, "choice_of_charge": "A rough first look in r²SCAN tried the charges +5, +4, +3 and +2, and set aside +5 and +4, for which it had no lowest form that held its carriers. This one was taken as the lowest of the rest over part of the gap. It needn't be the stable one at a given Fermi level.", "definition": "The highest point of the lowest path that was found on which the guest can travel without end in at least one direction, counted from the defect's lowest form (a form is a relaxed local minimum), at a fixed charge and spin. As for diffusion in equilibrium, the path needn't pass through that form, though a guest that starts there has to get out of it first. The guest may take a host atom's site while that atom stays beside it (within 3.3 Å for the lowest form, unless the path has a lower one, and about 4.7 Å on the way, or 0.3 Å more in the larger cell). It leaves out the energy to form the defect, and any trapping at others.", "method": "Plane-wave PAW DFT in our DFT code, on the host's r²SCAN lattice, with the supercell fixed and all atoms free. Forms were relaxed from many starts and joined by climbing-image elastic bands, in r²SCAN at 420 eV, in 64 sites with one mean-value k-point. The search then went on from its low forms and hops in 216 sites with one mean-value k-point. In all it took 92 relaxations and 60 bands in r²SCAN. r²SCAN's barrier is from single points on the deciding structures, at 520 eV with 2×2×2 k-points. HSE06's adds to each of those the change from r²SCAN to HSE06 in the 64-site cell, where both relaxed the forms and the bands. HSE06 had no search of its own. The barrier has no spin polarisation. Single points at 420 eV, with the searches' k-points, then tested the lowest form and the highest saddle against r²SCAN's triplet and, if that lay under 2.5 eV above, against a start with opposite spins. Warnings about magnetism can come from those. A charged cell has a uniform background, and no correction, which would nearly cancel in a barrier. There is no zero-point, thermal, spin–orbit or added dispersion term.", "known_errors": "Against measured barriers of interstitials, r²SCAN missed 13 in covalent semiconductors, mostly silicon, by 0.11 eV on average (at worst 0.75 too low); 5 of H, Li and He in TiO₂, SnO₂ and In₂O₃ by 0.42 eV on average (at worst 1.15 too low); and 10 loosely measured ones, most in nitrides, by 0.43 eV on average (at worst 1.15 too low). HSE06 did about as well. None was of a halogen or in HfO₂, ZrO₂ or Al₂O₃, and a measured barrier can include trapping or be along a harder direction. The search can miss a lower form or path. A second one, with other random starts and twice the effort, moved 3 of 97 barriers by over 0.1 eV. VASP, on the same structures, came within 0.02 eV of 18 r²SCAN barriers of closed-shell defects in hosts with a gap, on average, and 0.11 at worst.", "doubts": ["Some of these results are doubtful; see the notes after them."], "migration_barrier_eV": {"r2SCAN": 1.84, "HSE06": 1.33}, "r2SCAN_barrier_is_for_travel": "within the (0 0 1) plane", "directions": {"about": "These are r²SCAN's as relaxed, and those by extent count from form A. Directions and planes are in the conventional cell, and stand for their equivalents, which together may span more dimensions than one path does. All but the lowest had a lighter search, and so are upper bounds.", "r2SCAN_barriers_by_extent_of_travel_eV": {"within the (0 0 1) plane": 1.85}}, "path": {"about": "Structures and energies here are r²SCAN's as relaxed, before the final single points, and energies count from form A. A letter stands for all of a form's copies by symmetry, and a hop may be taken either way. Up to five of the lowest forms are listed, with those on the path. Other atoms than those named may lie well off their sites.", "forms": {"A": {"r2SCAN_energy_eV": 0.0, "is": "V between the sites, with a displaced Sn atom 2.6 Å from it. Nearest to the guest are 4 O at 1.84 to 1.85 Å."}, "B": {"r2SCAN_energy_eV": 1.25, "is": "V between the sites. Nearest to the guest are 2 O at 1.82 to 1.83 Å."}, "C": {"r2SCAN_energy_eV": 1.25, "is": "V between the sites. Nearest to the guest are 2 O at 1.76 to 1.81 Å and 1 O at 2.02 Å."}, "D": {"r2SCAN_energy_eV": 1.37, "is": "V between the sites. Nearest to the guest are 2 O at 1.76 to 1.79 Å and 1 O at 2.12 Å."}}, "hops": [{"hop": 1, "between": ["A", "A"], "largest_moves": "V by 2.7 Å, Sn by 1.2 Å and Sn by 1.2 Å", "r2SCAN_energies_along_it_eV": [0.0, 0.48, 1.03, 1.62, 1.61, 1.85, 0.43, 0.0], "is_the_highest": true, "its_moments_or_occupations_change_on_the_way": true}], "a_sequence_of_hops_that_repeats": [1], "at_the_highest_saddle": "Nearest to the guest are 3 O at 1.68 to 1.85 Å."}, "r2SCAN_as_relaxed_by_sites_in_the_supercell_eV": {"64": 0.91, "216": 1.85, "64, for the larger cell's form and saddle": 1.88}, "structures": {"about": "The cells are the host's r²SCAN ones. The atoms are those within 4.5 Å of the guest, in Å from it, as r²SCAN relaxed them. The saddle needn't lie beside the lowest form.", "space_group": "P4/nmm (129)", "conventional_cell_ang": [[3.808, 0.0, 0.0], [0.0, 3.808, 0.0], [0.0, 0.0, 4.94]], "supercell_ang": [[-11.423, 11.423, 0.0], [-11.423, -11.423, 0.0], [11.423, 0.0, 14.819]], "lowest_form": ["V 0.00 0.00 0.00", "O -1.82 0.01 -0.26", "O 0.00 -1.82 -0.27", "O 1.83 0.00 -0.26", "O 0.01 1.83 -0.25", "Sn 0.00 0.01 2.62", "Sn -2.05 -2.04 -1.32", "Sn 2.06 -2.04 -1.31", "Sn -2.04 2.06 -1.31", "Sn 2.05 2.06 -1.30", "Sn 0.01 0.02 -3.80", "Sn 0.00 -3.79 1.08", "Sn -3.81 0.01 1.09", "Sn 3.81 0.01 1.09", "Sn 0.00 3.82 1.09", "O -1.90 -3.79 -0.05", "O -3.79 -1.88 -0.04", "O 1.90 -3.78 -0.04", "O -3.79 1.91 -0.04", "O 3.81 -1.89 -0.04", "O -1.89 3.81 -0.03", "O 3.80 1.91 -0.03", "O 1.90 3.81 -0.03"], "highest_saddle": ["V 0.00 0.00 0.00", "O -0.93 0.83 -1.12", "O 1.81 -0.01 -0.24", "O 0.03 -1.82 -0.35", "O 0.58 1.97 0.74", "O -2.38 -0.84 0.40", "Sn 0.19 0.72 2.49", "Sn -1.96 -1.93 -1.27", "Sn 2.04 2.23 -0.90", "Sn 2.23 -1.86 -1.27", "Sn -2.02 2.60 -1.44", "Sn 0.13 -3.55 1.14", "Sn 0.22 0.16 -3.81", "Sn -3.62 0.43 1.37", "O 2.08 -3.56 0.12", "O -1.94 -3.66 0.01", "O -3.54 2.15 -0.01", "Sn 4.00 0.16 1.28", "O -1.58 4.01 0.11", "O 4.00 -1.66 0.02", "O 3.84 2.04 0.20", "Sn 0.21 4.14 1.36"]}, "notes_on_the_results": {"doubts": ["The search reached its limit of time before it had tried every likely hop, so a lower path is likelier than usual.", "r²SCAN's barrier changed by +0.93 eV from the smaller supercell to the larger, so it may not be converged in the cell's size.", "The lowest form's or the saddle's largest moves, in the smaller cell and then in HSE06, add up to over 0.8 Å, so HSE06's value is less sure."]}, "warnings_in_any_run_including_those_set_aside": {"cutoff_below_recommended": "The cutoff of 420 eV is below the recommended 500 eV.", "changed_orbitals": "An atom's p, d or f electrons moved to other orbitals or atoms between two SCF runs.", "neb_electronic_states": "The barrier may be based on energies from two different electronic states.", "barrier_in_doubt": "The path is highest at an end point, so it has no barrier, to the accuracy of force_tolerance.", "neb_end_point": "The last end point has a residual force of 0.084 eV/Å, so the barrier from this end point is underestimated.", "lost_moment": "An atom or the cell lost its initial magnetic moment.", "gap_may_close": "The band gap may be spurious or overestimated because this calculation uses exact exchange with too few k-points."}, "run_times": ["a first look at one charge, with several r²SCAN relaxations side by side, in our DFT code (65 atoms): 782 s on 16 vCPUs (AMD EPYC).", "a stretch of the search, which is many r²SCAN relaxations and elastic bands, in our DFT code, 10 runs (65 to 217 atoms): 1,210 to 17,379 s each on 16 vCPUs (AMD EPYC).", "r²SCAN single point, in our DFT code, 2 runs (65 atoms): 26 to 29 s each on 16 vCPUs (AMD EPYC).", "r²SCAN single point, at the higher cutoff and on the finer mesh, in our DFT code, 2 runs (217 atoms): 299 to 329 s each on 16 vCPUs (AMD EPYC).", "relaxations in r²SCAN and then in HSE06, in our DFT code (65 atoms): 105 s on 16 vCPUs (AMD EPYC).", "elastic bands in r²SCAN and then in HSE06, with their ends' relaxations, in our DFT code (65 atoms): 1,316 s on 16 vCPUs (AMD EPYC).", "HSE06 single point, in our DFT code (65 atoms): 78 s on 16 vCPUs (AMD EPYC).", "r²SCAN single points that test a closed shell against spin-polarised states, in our DFT code (217 atoms): 959 s on 16 vCPUs (AMD EPYC).", "r²SCAN and HSE06 single points that test a closed shell against spin-polarised states, in our DFT code, 2 runs (65 atoms): 499 to 679 s each on 16 vCPUs (AMD EPYC)."]}